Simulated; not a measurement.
{"material": "amorphous SiO₂/largely crystalline HfO₂ with an oxide layer of 75% Pr and 25% P", "family": "dipole layers between amorphous silica and largely crystalline hafnia", "design": {"dopant": "Pr", "codopant": "P", "share": 25}, "added_cations_1e14_per_cm2": {"P": 1.81, "Pr": 5.44}, "method": "Learned potentials made this structure. NEP89 quenched the two films, and PET-MAD relaxed them, and then, with every mass set to 25 u, melted the middle of the stack at 5000 K, held it at 3200 K for 4.5 ps, cooled it to 1400 K in 9 ps and then to 100 K, and relaxed it. r²SCAN in our DFT code at 500 eV (PAW, Γ point, dipole correction) then relaxed it for up to 12 steps, towards 0.12 eV/Å. Atoms tagged 0 stayed where the potentials put them, and those tagged 2 moved as one body. The undoped stacks' and crystalline oxides' values were calculated beforehand in our DFT code, with the same PAW files. A threshold shift is the vacuum step of a blank, which is the same stack with a layer of HfO₂, less this stack's. The learned potential is poor for open 4f shells, so it melted La in place of Pr, and only the DFT relaxation tells the two apart. There Pr is trivalent, with its 4f electrons held in the core, so their levels are left out of the gap. In trials with P alone, no chain of bonds joined the silica to the hafnia in 3 of 16 cells. The shift of such a cell is that of two separate faces with the oxide between them, and not of a bonded gate stack.", "check_against_measurements": "This method missed its check: for six elements, differences between mean shifts were 0.32 V off, where 0.25 was allowed and predicting no change gives 0.44. That supports a large change's direction, and not its size. The other quantities are unchecked. No measured shift was compared for P. No measured shift was compared for Pr.", "limits": "There is no silicon channel, gate metal or fixed charge, and the layer was put at the interface by hand. The potentials have no explicit long-range electrostatics. PET-MAD's energies favour large dipoles more than r²SCAN's do, so it probably exaggerates differences between layers. The slab's free faces can set its gap. The melt's height is fixed by an assumed volume for each oxide, which the added thickness mostly repeats.", "note": "This is one small glass. Its step scatters from glass to glass by 0.6 to 1.2 V, depending on the layer, so only the mean of many is a prediction. A state's shares are as our DFT code divides it among the atoms, and another division would give other shares.", "caution": "Some of these results are doubtful; see the notes after them.", "zero_of_the_shifts": "The blank only adds HfO₂ to HfO₂, which should shift nothing, yet its vacuum step lies 0.26 ± 0.05 V from that of the stack with no layer, for an unknown cause. So the zero of these shifts is unsure by about that much, and those from the blank were mostly more negative than the measured ones.", "threshold_shift_of_all_cells_V": {"mean": -0.484, "standard_error": 0.085, "cells": 127, "mean_from_the_stack_with_no_layer": -0.223}, "r2SCAN": {"vacuum_step_hafnia_less_silica_eV": -0.537, "slab_gap_eV": 4.093, "highest_filled_state_shares": {"Si": 0.0, "O": 0.96, "Hf": 0.04, "Pr": 0.0, "P": 0.0}, "lowest_empty_state_shares": {"Si": 0.03, "O": 0.48, "Hf": 0.38, "Pr": 0.11, "P": 0.0}, "threshold_shift_V": -1.767, "largest_force_left_eV_per_angstrom": 0.086, "dopants": {"P": {"effective_coordination_number": 3.98, "oxygen_bond_angstrom": 1.539, "share_of_its_oxygens_on_Si": 0.12, "share_of_its_oxygens_on_Hf": 0.5}, "Pr": {"effective_coordination_number": 5.49, "oxygen_bond_angstrom": 2.42, "share_of_its_oxygens_on_Si": 0.21, "share_of_its_oxygens_on_Hf": 0.71}}, "Si_O_Si_bridges": 45, "oxygens_on_one_Si": 6, "O_O_bonds": 0}, "structure_from_the_learned_potentials": {"cell_angstrom": [10.5, 10.5, 30.0], "elements": "Si O Si Si Si O O Si O O Si O O O O O Si O Si O O O O Si O Si Si O O O O Si O O O Si Si Si O O O Si Si Si Si O Si O O O O O O Si O O Si O O O O O O O O O Si O O Si O O Hf Hf O O O O Hf O Hf O O O O O O O Hf O O O O Hf Hf O O O Hf Hf O O Hf Hf O O O Hf O O O O O O O Hf Hf O Hf O O O O O O O O Hf O Hf O Hf Hf O O Hf O Hf O Hf O Hf Hf O O O Pr O O O O O O P O Pr Pr O O O Pr Pr O P Pr O", "tags": "0001010000011000011101010110001101000011101101101010110000110100111010112122212111221112112122221221222122112211222122111122111212112112212211111111111111111111111111", "positions_angstrom": [[4.517, 4.554, 6.292], [3.075, 4.313, 6.985], [4.161, 9.939, 6.309], [7.799, 4.424, 13.175], [8.043, 7.101, 6.375], [4.435, 0.666, 10.261], [4.951, 3.144, 5.635], [3.866, 0.668, 8.79], [1.1, 3.578, 8.652], [8.564, 9.489, 8.74], [5.426, 1.963, 6.652], [9.23, 3.61, 13.165], [0.288, 1.754, 12.404], [9.339, 2.092, 8.38], [1.422, 2.11, 6.545], [8.844, 5.83, 5.778], [1.598, 0.598, 7.125], [7.347, 5.03, 14.585], [4.974, 3.548, 12.675], [7.023, 9.677, 10.963], [9.036, 8.365, 6.437], [2.878, 6.23, 11.096], [6.899, 2.22, 7.218], [9.203, 6.741, 11.874], [2.257, 0.732, 8.604], [5.981, 8.961, 12.063], [8.564, 9.381, 10.374], [7.51, 6.721, 7.872], [4.508, 1.939, 8.006], [8.569, 0.456, 6.483], [1.273, 4.25, 12.26], [0.266, 6.913, 14.388], [5.689, 4.797, 7.399], [5.052, 7.638, 11.632], [2.621, 10.382, 6.09], [6.006, 6.187, 8.171], [9.541, 4.578, 6.494], [8.461, 1.982, 6.999], [4.722, 10.026, 12.517], [5.431, 6.104, 9.664], [9.496, 7.255, 13.401], [9.264, 9.726, 7.273], [4.543, 6.226, 11.004], [1.548, 5.85, 11.968], [1.624, 3.633, 7.099], [9.898, 10.234, 10.941], [0.624, 0.205, 11.975], [5.227, 0.574, 5.837], [6.824, 8.51, 13.317], [0.638, 4.596, 6.234], [2.064, 3.416, 15.237], [5.017, 7.252, 7.45], [0.6, 9.785, 13.273], [3.846, 0.688, 11.743], [9.304, 4.631, 8.127], [4.519, 5.859, 5.301], [5.155, 7.275, 5.824], [0.322, 10.137, 7.318], [8.062, 5.58, 12.023], [4.189, 2.161, 12.363], [6.736, 7.377, 5.44], [0.014, 5.578, 15.179], [4.384, 8.617, 5.402], [4.37, 9.854, 7.949], [8.723, 7.838, 10.825], [9.826, 3.468, 10.604], [10.431, 3.303, 12.104], [8.979, 3.137, 5.977], [2.262, 0.299, 11.618], [10.008, 3.449, 9.012], [6.581, 3.339, 12.823], [3.427, 5.379, 16.014], [3.779, 2.806, 23.179], [2.117, 7.081, 20.263], [9.023, 1.395, 22.694], [3.782, 1.434, 24.653], [2.032, 3.924, 22.877], [4.05, 7.325, 18.674], [0.281, 2.809, 23.174], [7.399, 8.275, 20.943], [5.531, 7.973, 20.181], [1.61, 1.67, 19.249], [5.528, 1.395, 22.693], [3.777, 6.693, 24.624], [1.81, 8.857, 19.313], [4.989, 9.768, 19.578], [9.993, 0.006, 20.262], [2.034, 9.18, 22.865], [5.404, 4.184, 20.568], [9.326, 7.88, 18.476], [7.28, 4.254, 24.697], [0.431, 2.113, 16.862], [3.776, 4.251, 24.699], [0.283, 8.064, 23.145], [5.528, 5.402, 24.263], [9.028, 3.921, 22.882], [4.995, 8.538, 15.604], [3.786, 9.49, 24.683], [9.033, 0.139, 24.271], [0.955, 8.264, 17.564], [5.528, 3.922, 22.887], [0.282, 4.254, 24.692], [7.283, 8.06, 23.149], [2.192, 3.461, 20.076], [0.279, 6.694, 24.617], [5.525, 6.649, 22.671], [5.902, 5.753, 17.115], [9.004, 3.914, 20.549], [5.537, 9.178, 22.868], [2.032, 6.653, 22.667], [0.316, 7.732, 21.061], [8.039, 1.541, 16.069], [7.277, 1.436, 24.654], [0.284, 9.491, 24.683], [0.282, 1.435, 24.644], [9.271, 8.714, 20.292], [3.784, 8.061, 23.147], [7.277, 6.694, 24.626], [4.63, 9.211, 17.538], [5.235, 3.769, 18.678], [9.266, 2.98, 18.834], [3.493, 0.406, 17.878], [9.024, 6.65, 22.668], [7.286, 9.49, 24.688], [3.684, 8.097, 21.097], [3.823, 2.739, 20.978], [1.346, 6.379, 18.466], [2.031, 5.402, 24.256], [8.853, 5.681, 19.92], [7.277, 2.807, 23.18], [0.411, 3.481, 21.023], [7.676, 6.476, 18.495], [9.03, 5.401, 24.258], [1.616, 6.731, 13.376], [7.145, 3.274, 21.006], [5.535, 0.139, 24.272], [2.036, 1.397, 22.692], [10.117, 1.12, 18.632], [9.032, 9.179, 22.866], [2.035, 0.14, 24.269], [2.744, 8.577, 16.759], [2.482, 1.785, 16.927], [4.098, 5.436, 17.999], [6.126, 5.945, 19.896], [2.465, 3.817, 18.095], [4.236, 4.185, 14.004], [6.803, 3.645, 16.62], [0.552, 8.141, 15.411], [8.44, 5.23, 17.178], [8.21, 0.313, 18.219], [4.269, 2.964, 16.167], [3.329, 5.243, 20.178], [2.209, 0.556, 15.336], [7.568, 0.242, 16.818], [0.251, 10.129, 17.379], [0.222, 4.507, 17.092], [3.017, 0.08, 20.376], [6.472, 8.121, 18.238], [0.15, 6.279, 11.259], [6.052, 0.213, 16.919], [10.298, 0.376, 15.203], [2.915, 8.989, 14.548], [4.838, 4.78, 11.667], [3.45, 3.997, 15.337], [6.958, 7.499, 15.289], [8.165, 9.575, 15.984]]}, "structure_after_r2SCAN": {"cell_angstrom": [10.5, 10.5, 30.0], "elements": "Si O Si Si Si O O Si O O Si O O O O O Si O Si O O O O Si O Si Si O O O O Si O O O Si Si Si O O O Si Si Si Si O Si O O O O O O Si O O Si O O O O O O O O O Si O O Si O O Hf Hf O O O O Hf O Hf O O O O O O O Hf O O O O Hf Hf O O O Hf Hf O O Hf Hf O O O Hf O O O O O O O Hf Hf O Hf O O O O O O O O Hf O Hf O Hf Hf O O Hf O Hf O Hf O Hf Hf O O O Pr O O O O O O P O Pr Pr O O O Pr Pr O P Pr O", "tags": "0001010000011000011101010110001101000011101101101010110000110100111010112122212111221112112122221221222122112211222122111122111212112112212211111111111111111111111111", "positions_angstrom": [[4.517, 4.554, 6.292], [3.075, 4.313, 6.985], [4.161, 9.939, 6.309], [7.99, 4.428, 13.143], [8.043, 7.101, 6.375], [4.495, 0.619, 10.235], [4.951, 3.144, 5.635], [3.866, 0.668, 8.79], [1.1, 3.578, 8.652], [8.564, 9.489, 8.74], [5.426, 1.963, 6.652], [9.447, 3.682, 13.155], [0.442, 1.772, 12.339], [9.339, 2.092, 8.38], [1.422, 2.11, 6.545], [8.844, 5.83, 5.778], [1.598, 0.598, 7.125], [7.569, 4.933, 14.598], [5.178, 3.539, 12.651], [7.147, 9.703, 10.973], [9.036, 8.365, 6.437], [2.993, 6.245, 11.058], [6.899, 2.22, 7.218], [9.38, 6.796, 11.978], [2.257, 0.732, 8.604], [6.14, 8.951, 12.072], [8.688, 9.425, 10.388], [7.51, 6.721, 7.872], [4.508, 1.939, 8.006], [8.569, 0.456, 6.483], [1.444, 4.22, 12.164], [0.585, 6.896, 14.496], [5.689, 4.797, 7.399], [5.143, 7.677, 11.623], [2.621, 10.382, 6.09], [6.006, 6.187, 8.171], [9.541, 4.578, 6.494], [8.461, 1.982, 6.999], [4.895, 10.034, 12.534], [5.501, 6.094, 9.675], [9.73, 7.143, 13.562], [9.264, 9.726, 7.273], [4.647, 6.25, 11.027], [1.701, 5.827, 11.96], [1.624, 3.633, 7.099], [10.029, 10.308, 10.855], [0.741, 0.215, 11.951], [5.227, 0.574, 5.837], [7.009, 8.402, 13.263], [0.638, 4.596, 6.234], [2.377, 3.283, 15.316], [5.017, 7.252, 7.45], [0.66, 9.761, 13.204], [3.988, 0.678, 11.75], [9.304, 4.631, 8.127], [4.519, 5.859, 5.301], [5.155, 7.275, 5.824], [0.322, 10.137, 7.318], [8.206, 5.66, 12.066], [4.391, 2.165, 12.294], [6.736, 7.377, 5.44], [0.394, 5.748, 15.554], [4.384, 8.617, 5.402], [4.37, 9.854, 7.949], [8.93, 7.927, 10.948], [9.865, 3.486, 10.601], [10.58, 3.305, 12.056], [8.979, 3.137, 5.977], [2.404, 0.3, 11.655], [10.008, 3.449, 9.012], [6.795, 3.356, 12.712], [3.853, 5.124, 16.158], [4.453, 2.268, 23.198], [2.762, 6.676, 20.23], [9.696, 0.858, 22.713], [4.455, 0.896, 24.673], [2.706, 3.386, 22.896], [4.574, 7.004, 18.677], [0.954, 2.272, 23.194], [7.984, 7.794, 20.97], [6.139, 7.661, 20.139], [2.068, 1.262, 19.496], [6.202, 0.858, 22.712], [4.451, 6.156, 24.644], [2.355, 8.47, 19.326], [5.542, 9.438, 19.564], [10.321, -0.605, 20.159], [2.708, 8.643, 22.884], [6.039, 3.755, 20.551], [9.858, 7.467, 18.344], [7.954, 3.717, 24.717], [0.913, 1.796, 16.963], [4.45, 3.714, 24.719], [0.957, 7.526, 23.165], [6.202, 4.864, 24.282], [9.702, 3.383, 22.902], [5.408, 8.35, 15.592], [4.459, 8.952, 24.703], [9.706, -0.398, 24.29], [1.441, 7.931, 17.576], [6.201, 3.384, 22.906], [0.956, 3.716, 24.711], [7.956, 7.523, 23.169], [2.785, 3.054, 20.156], [0.953, 6.156, 24.636], [6.199, 6.111, 22.69], [6.414, 5.481, 17.08], [9.663, 3.782, 20.681], [6.211, 8.641, 22.887], [2.706, 6.116, 22.686], [0.986, 7.219, 21.085], [8.323, 1.274, 15.695], [7.951, 0.898, 24.674], [0.958, 8.954, 24.703], [0.956, 0.897, 24.664], [9.853, 8.031, 20.282], [4.458, 7.524, 23.166], [7.951, 6.156, 24.645], [5.067, 8.909, 17.544], [5.874, 3.378, 18.638], [10.041, 2.733, 19.078], [3.937, 0.093, 17.926], [9.698, 6.113, 22.687], [7.96, 8.953, 24.708], [4.33, 7.676, 21.111], [4.477, 2.321, 20.986], [1.908, 6.0, 18.476], [2.705, 4.864, 24.275], [9.367, 5.513, 19.919], [7.951, 2.27, 23.2], [1.078, 3.366, 21.128], [8.143, 6.056, 18.388], [9.703, 4.864, 24.277], [1.846, 6.616, 13.412], [7.832, 2.984, 21.019], [6.209, -0.398, 24.291], [2.709, 0.86, 22.711], [10.618, 0.764, 18.766], [9.706, 8.641, 22.885], [2.709, -0.398, 24.288], [3.216, 8.256, 16.753], [2.946, 1.468, 16.958], [4.69, 5.1, 18.07], [6.617, 5.574, 19.809], [2.99, 3.382, 18.169], [4.509, 4.067, 14.05], [7.183, 3.308, 16.497], [1.014, 8.211, 15.346], [8.893, 4.602, 17.274], [8.746, 0.388, 17.938], [4.64, 2.693, 16.1], [3.962, 4.834, 20.165], [2.686, 0.337, 15.31], [7.976, 0.071, 16.642], [0.832, 9.832, 17.484], [0.758, 4.206, 17.217], [3.547, -0.342, 20.437], [7.013, 7.783, 18.18], [0.296, 6.313, 11.321], [6.489, -0.028, 16.901], [10.718, 0.096, 15.328], [3.355, 8.806, 14.553], [4.956, 4.843, 11.752], [3.79, 3.796, 15.402], [7.353, 7.344, 15.239], [8.592, 9.327, 15.943]]}, "notes_on_the_results": {"known_limit": "Where our DFT code holds a lanthanide's 4f shell in the core, it uses pslibrary's PAW files with an added f projector. That projector was set by agreement with VASP, so a repeat in VASP isn't wholly independent. "}, "run_times": ["melt and quench of 2 cells with the learned potential PET-MAD, 64 runs (166 atoms): 2,110 to 5,185 s each on 4 vCPUs (AMD EPYC, Intel Xeon).", "r²SCAN relaxation in our DFT code, 127 runs (166 atoms): 153 to 1,042 s each on 16 vCPUs (AMD EPYC, Intel Xeon).", "HSE06 single point in our DFT code, 4 runs (166 atoms): 473 to 722 s each on 16 vCPUs (AMD EPYC)."]}